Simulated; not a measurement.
{"formula": "Nb4Co5As5", "space_group": "I-4", "property": "piezoelectric response", "method": {"name": "r²SCAN, from the Berry phases and stresses of strained cells, the Born charges and the vibrations at Γ, at 0 K", "program": "dft", "known_error": "In our tests of r²SCAN on three crystals like wurtzite, d₃₃ was 2 to 20% from the measured one, and a soft crystal's coefficients, or those whose electrons' and atoms' parts largely cancel, can be much further off."}, "notes": ["The coefficients are the independent ones of one domain, in Voigt's notation, with x along a and y in the plane of a and b. e is for a held strain, and d for a free crystal. Both change sign in the inverted crystal.", "The remaining notes are on the crystal's structure and ground state.", "The gap in r²SCAN is typically 20 to 30% too narrow, by our tests."], "structure": {"cell": {"a": 8.86, "c": 5.655}, "sites": [["Nb", "8g", 0.098, 0.2004, 0.2522], ["Co", "2a", 0, 0, 0], ["Co", "8g", 0.106, 0.7093, 0.4871], ["As", "2c", 0, 0.5, 0.25], ["As", "8g", 0.0944, 0.2127, 0.7516]], "relaxed_in": "r²SCAN", "starting_structure": "a calculated one from the Open Quantum Materials Database"}, "values": {"largest_longitudinal_e_C_per_m2": 0.27, "largest_longitudinal_d_pC_per_N": 1.5, "largest_shear_d_pC_per_N": 2.6, "size_of_hydrostatic_d_pC_per_N": 0.0, "largest_longitudinal_g_mV_m_per_N": 6.0, "largest_thickness_coupling_k2_percent": 0.1, "largest_shear_thickness_coupling_k2_percent": 0.3, "largest_clamped_film_e31f_C_per_m2": 0.27, "largest_harvesting_figure_GPa": 0.29, "e_C_per_m2": {"e14": 0.2, "e15": -0.14, "e31": -0.12, "e36": 0.18}, "d_pC_per_N": {"d14": 2.2, "d15": -1.5, "d31": -0.7, "d36": 2.0}, "elastic_constants_GPa": {"C11": 282, "C12": 111, "C13": 114, "C33": 292, "C44": 91.7, "C66": 84.9, "C16": -2.0}}, "ground_state": {"method": "r²SCAN", "program": "dft", "energy_above_hull_meV_per_atom": 0, "magnetic_order": "none"}, "notes_on_the_results": {"notes": ["The longitudinal e is largest in size along (x, y, z) = (0.38, 0.72, 0.58), at +0.27 C/m². Of that, +0.56 comes from the electrons with the atoms held, and −0.29 from the atoms' shifts.", "A plate's most nearly longitudinal thickness vibration has a coupling k² of up to 0.1%, with the plate's normal along (x, y, z) = (0.39, 0.73, 0.57). Along it, the static permittivity with the cell held is 27.7, and the stiffness against stretching is 290 GPa. A shear thickness vibration's k² is up to 0.3%, with the normal along (x, y, z) = (0.46, 0.89, 0.00). Its motion is along (x, y, z) = (0.00, 0.00, 1.00), with an e of 0.24 C/m² in size and a stiffness at zero field of 91.7 GPa. The static permittivity along that normal is 27.6.", "In a film that its substrate holds in the plane, the transverse coefficient e₃₁,f, which is the charge on its faces for a stretch in the plane, is up to 0.27 C/m² in size, with the film's normal along (x, y, z) = (0.64, 0.64, 0.43). With that normal, e₃₁,f is −0.27 C/m² for a stretch along (x, y, z) = (0.19, −0.67, 0.72), against −0.08 for one across that. Of the −0.27, −0.54 comes from the electrons with the atoms held, and +0.27 from the atoms' shifts, to which the vibration at 291 cm⁻¹ (58% Co, 26% Nb and 17% As, by kinetic energy) gives +0.16. The harvesting figure e₃₁,f²/ε is up to 0.29 GPa, with the normal along (x, y, z) = (0.64, 0.64, 0.43), where the film's relative permittivity is 27.7.", "In size, the largest longitudinal d is 1.5 pC/N, along (x, y, z) = (0.38, 0.72, 0.58). The largest voltage coefficient g of a plate with electrodes on its faces, which is d over the free crystal's permittivity, both along its normal, is 6.0 mV m/N, along (x, y, z) = (0.38, 0.72, 0.58). The largest shear coefficient of any cut is 2.6 pC/N in size, with the field along (x, y, z) = (0.46, 0.89, 0.00), and the shear in a plane that contains the field. The crystal isn't polar, so an equal pressure on all sides gives no polarisation."]}, "run_times": {"this_property": ["r²SCAN DFPT Γ-point phonons, permittivity and Born charges with their ground state (14 atoms, 96 k-points, further k-points of its own for the field's response): 3.1 min on 16 vCPUs (Intel Xeon).", "r²SCAN single point with Berry-phase polarisation (14 atoms, 6×6×6 k-mesh): 72 s on 4 vCPUs (Intel Xeon).", "r²SCAN single point with Berry-phase polarisation, 4 runs (14 atoms, 6×6×6 k-mesh): 15 to 41 s each on 16 vCPUs, summing to 1.8 min.", "Together these used 82 vCPU-minutes."]}}